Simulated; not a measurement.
{"formula": "Mg5Pd2Au", "space_group": "Pbam", "property": "Bader charges", "method": {"name": "r²SCAN, with Bader's analysis of the density", "program": "our DFT code", "known_error": "In our tests on over 100 crystals, our DFT code's and VASP's mean charges of an element differed by 0.01 e in the median, and by about 0.3 e at most, in perchlorates, where our DFT code's match a calculation with all the electrons."}, "notes": ["Sites are numbered by element in the order of the structure's list, and are given only where an element's atoms differ by 0.05 e or more.", "A Bader charge is not an oxidation state: in a salt it's usually smaller, and in an alloy it also counts how the atoms share the space.", "Our own script averages the atoms' charges, and gives any maximum of the density on a bond between two like atoms of a non-metal or metalloid to those atoms.", "Electrons between the atoms, as in an electride, count as an atom's unless the density has a maximum there.", "The values leave out spin–orbit coupling."], "structure": {"cell": {"a": 5.676, "b": 11.09, "c": 4.446}, "sites": [["Mg", "2a", 0, 0, 0], ["Mg", "4g", 0.1147, 0.265, 0], ["Mg", "4h", 0.1771, 0.6091, 0.5], ["Pd", "4h", 0.1547, 0.859, 0.5], ["Au", "2c", 0, 0.5, 0]], "relaxed_in": "r²SCAN", "starting_structure": "a calculated one from the Alexandria database"}, "values": {"mean_charges_e": {"Mg": 1.52, "Pd": -2.47, "Au": -2.68}, "charges_of_unlike_sites_e": {"Mg1": 1.55, "Mg2": 1.49, "Mg3": 1.55}, "mean_basin_volumes_Å3": {"Mg": 6.4, "Pd": 35.6, "Au": 36.9}}, "ground_state": {"method": "r²SCAN", "program": "our DFT code", "energy_above_hull_meV_per_atom": 43, "magnetic_order": "none"}, "run_times": {"this_property": ["Our DFT code, r²SCAN single point with Bader charges (16 atoms, 336 k-points): 16 s on 16 vCPUs (AMD EPYC)."]}}